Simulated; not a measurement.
{"formula": "(C4H6O2N2)(C4H4O4)", "space_group": "P-1", "property": "effective masses", "method": {"name": "r²SCAN+rVV10 without spin–orbit coupling or phonons, as the bare bands' conductivity masses, averaged over each edge's carriers at 300 K", "program": "The DFT code and BoltzTraP2 26.3.1"}, "notes": ["A carrier's mass is the harmonic mean over directions.", "The distance to the next band is the least at one k-point, among the states within 0.1 eV of the edge.", "Coordinates of k are in the reciprocal axes of the conventional cell.", "The remaining notes are on the crystal's structure and ground state.", "In a crystal of molecules, the gap in r²SCAN+rVV10 was typically 35 to 45% narrower than by G₀W₀ in our tests."], "caution": "Some of these results are doubtful; see the notes after them.", "structure": {"cell": {"a": 5.821, "b": 6.535, "c": 7.252, "alpha": 110, "beta": 91.13, "gamma": 117.64}, "sites": [["C", "2i", 0.0101, 0.4158, 0.1595], ["C", "2i", 0.1332, 0.3585, 0.9836], ["C", "2i", 0.3409, 0.1524, 0.3994], ["C", "2i", 0.4284, 0.0568, 0.5273], ["H", "2i", 0.1381, 0.7648, 0.8395], ["H", "2i", 0.1617, 0.5084, 0.2966], ["H", "2i", 0.1818, 0.3793, 0.7151], ["H", "2i", 0.3292, 0.1707, 0.1376], ["H", "2i", 0.3707, 0.0877, 0.6716], ["O", "2i", 0.2215, 0.2673, 0.4591], ["O", "2i", 0.2482, 0.2353, 0.9718], ["O", "2i", 0.4015, 0.1068, 0.2217], ["N", "2i", 0.1101, 0.434, 0.84]], "relaxed_in": "r²SCAN+rVV10", "starting_structure": "a measured one from the Crystallography Open Database"}, "values": {"electron_mass_mₑ": 2.1, "electron_masses_by_direction_mₑ": {"at 21° from a": 1.1, "at 10° from the normal to the ac plane": 3.4, "at 18° from c": 4.8}, "electron_density_of_states_mass_mₑ": 2.3, "effective_density_of_conduction_states_at_300_K_per_cm3": 9e+19, "conduction_bottom_at": "zone-boundary point k = (0.5, −0.5, 0)", "distance_to_the_next_conduction_band_eV": 2.44, "hole_mass_mₑ": 3.2, "hole_masses_by_direction_mₑ": {"at 12° from [1−10]": 1.6, "at 14° from [10−1]": 3.7, "at 28° from [111]": 25}, "hole_density_of_states_mass_mₑ": 7.4, "effective_density_of_valence_states_at_300_K_per_cm3": 5.1e+20, "valence_top_at": "zone-boundary point k = (0.5, −0.5, 0)", "distance_to_the_next_valence_band_eV": 0.01}, "ground_state": {"method": "r²SCAN+rVV10", "program": "dft", "energy_above_hull_meV_per_atom": 178, "magnetic_order": "none"}, "notes_on_the_results": {"notes": ["HSE06 puts the valence top near k = (0.12, 0.13, 0.08), so the holes' masses may differ from these.", "The remaining notes are on the crystal's structure and ground state.", "Its volume ends 5% smaller than in the measured structure from which it began. The calculation leaves out thermal and zero-point expansion."], "on_the_method": {"known_error": "We have no test on crystals of molecules or on bands as narrow as its holes', whose masses depend strongly on the functional, and whose real carriers often hop as small polarons."}}, "run_times": {"this_property": ["r²SCAN+rVV10 single point with band energies, 5 runs (26 atoms, 48 k-points): from 10 s (bands at 300 k-points) to 14 s (bands at 320 k-points) on 16 vCPUs (AMD EPYC), summing to 58 s.", "BoltzTraP2, band interpolation and Boltzmann transport (26 atoms, 5 bands, 663 irreducible k-points): 9 s on 4 vCPUs (AMD EPYC).", "Together these used 16 vCPU-minutes."]}}